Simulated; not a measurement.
{"formula": "Zr2IrAl3", "space_group": "P6_3/mmc", "property": "plasma frequency and Fermi velocity", "method": {"name": "r²SCAN", "program": "The DFT code and BoltzTraP2 26.3.1", "known_error": "In our tests on 28 metals, its plasma frequencies missed the measured ones by 13% in the median and were mostly too high, most of all in the magnets Fe and FeSn, at 1.7 and 2.6 times the measured."}, "notes": ["BoltzTraP2 interpolated the bands from 198 irreducible k-points. The sums over the Fermi surface are at 300 K, without spin–orbit coupling. The plasma frequency is Drude's, unscreened. All electrons are taken to have one mean free path λ, which isn't calculated. Correlations that make electrons heavier are left out.", "These are the figures of the magnetic order that is given, and can change much with that order.", "The remaining notes are on the crystal's structure and ground state.", "r²SCAN can give a metal moments that are too large, or that the real one lacks, and can choose the wrong order."], "values": {"plasma_frequency_eV": 3.0, "rms_fermi_velocity_1e5_m_per_s": 3.45, "resistivity_times_mean_free_path_1e-16_ohm_m2": 21.5, "lowest_plasma_frequency_eV": 2.1, "highest_plasma_frequency_eV": 4.27, "resistivity_times_mean_free_path_along_best_axis_1e-16_ohm_m2": 12.0, "resistivity_times_mean_free_path_along_worst_axis_1e-16_ohm_m2": 35.2, "spin_polarisation_of_current_percent": -2}, "structure": {"cell": {"a": 5.298, "c": 8.409}, "sites": [["Zr", "4f", "1/3", "2/3", 0.0621], ["Ir", "2a", 0, 0, 0], ["Al", "6h", 0.833, 0.666, 0.25]], "relaxed_in": "r²SCAN", "starting_structure": "a calculated one, made by putting other elements into a structure from the Materials Project or the Crystallography Open Database and relaxing it with the learned potential PET-OMat"}, "ground_state": {"method": "r²SCAN", "program": "dft", "energy_above_hull_meV_per_atom": 11, "magnetic_order": "ferromagnetic"}, "notes_on_the_results": {"notes": ["The plasma frequency is 2.10 eV in the ab plane and 4.27 along c, with a root mean square of 3.00.", "The resistivity times λ is 35.2 × 10⁻¹⁶ Ω m² in the ab plane and 12.0 along c, with a harmonic mean of 21.5.", "The mean plasma frequency is 2.11 eV for the majority spin and 2.14 eV for the minority spin, which add in squares. In these sums the two spins have 0.35 and 0.15 states per eV and atom, with root-mean-square velocities of 2.88 and 4.53 × 10⁵ m/s. With one relaxation time, the current's spin polarisation is 2%, in favour of the minority spin."]}, "run_times": {"this_property": ["r²SCAN single point with band energies, 5 runs (12 atoms, 864 k-points, spin-polarised): from 11 s (bands at 100 k-points) to 27 s (bands at 320 k-points) on 16 vCPUs (AMD EPYC), summing to 1.7 min.", "BoltzTraP2, band interpolation and Boltzmann transport, 3 runs (12 atoms): from 6 s (13 bands, 48 irreducible k-points) to 6 s (14 bands, 198 irreducible k-points) on 4 vCPUs (AMD EPYC), summing to 18 s.", "Together these used 29 vCPU-minutes."]}}